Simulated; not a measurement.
{"material": "BaGa4", "space_group": "I4/mmm (139)", "method": "Plane-wave PAW DFT in our DFT code, on a perfect, fully ordered crystal, which may really be disordered, or stable only at another pressure or temperature. The main method, r²SCAN, relaxed it at 0 K within its space group, and searched its primitive cell for a lower electronic or magnetic state. Its Fermi surface is in r²SCAN, PBEsol, LAK (the meta-GGA of Lebeda, Aschebrock and Kümmel), HSE06 and r²SCAN with spin–orbit coupling, all from that structure and any moments, with no further search. Spin–orbit coupling is left out unless it's named. The interpolated bands were cut into sheets at a row of energies, for a thermal mean at 295 K, and Chambers's formula was summed over the electrons' semiclassical orbits on them, without magnetic breakdown. Except in any section on phonons, the scattering isn't calculated. Every state is assumed to have either the same mean free path λ or the same relaxation time, whose size then cancels from the weak-field Hall coefficient. In r²SCAN, PBEsol, LAK, HSE06 and r²SCAN with spin–orbit coupling the sheets are the program's coarser ones, since the run with the usual ones failed. The Hall tensors for assumed scattering in r²SCAN, PBEsol, LAK, HSE06 and r²SCAN with spin–orbit coupling, at 295 K, and any bands' parts of them, come instead from further runs, in which our own code summed the weak-field limit of Chambers's formula over the sheets' triangles, with no orbits. Those sheets were cut at the usual accuracy.", "definitions": "The Hall tensor R is that of E = (R B) × J, and is negative for electrons. Its mean is a third of its trace. The Hall density is 1/|eR|, from that mean, and counts the carriers only for a single round pocket. ρλ is the resistivity times an equal path, and its mean is that of the mean conductivity. The Hall mobility is the size of the mean R over the mean resistivity, so in an anisotropic metal it mixes directions. It's left out where the anisotropy is extreme, or puts it above the mobility for every choice of axes. The ballistic conductance is per area of the named plane. x lies along a, y in the plane of a and b, and z at right angles to both.", "tests": "Our tests, as shares of a Hall tensor's largest component (or of 0.5e-10 m³/C, if that is more), for assumed scattering: in the main method, finer meshes and sheets moved about 4,000 metals' tensors at 0 K by a median 0.3%, about one in 100 by over 10%, and the worst by 56%. Our own sum over the triangles stands in for the orbits where the usual sheets failed, where ρλ differs over tenfold between directions, or where the tensors at 0 and 295 K lie very far apart. In PBEsol, VASP with BoltzTraP2 repeated 131 cells of up to 8 atoms within a median 2.5% for equal paths and 5% for equal times, though a tenth were over about 20% off, and the worst 73%. The finer settings moved the mean transverse magnetoresistance at 100 T nm by a median 0.3% of itself and up to 20%, where it's over 0.001%. HSE06's k-mesh is twice as coarse as the others', and neither it nor the phonons' meshes were tested.", "lab_check": "Our Hall coefficients missed their lab check, which was fixed beforehand for equal paths. In 15 nonmagnetic compounds at room temperature, two of them silicides and none an aluminide, the main method's differed from the measured ones by a median 59%, with one sign wrong, and 5 of 14 elements' signs were wrong too. For equal times the compounds' differed by 57%, with no sign wrong. With the phonons' own scattering they differed by 39%, with no sign wrong, in the 14 that gave a value. Most of the measurements are of films or were read off figures, and three doubtful ones were left out. Other studies of three of our worst misses, which we looked for only afterwards, differ from those used by up to tenfold and lie nearer to ours, so these figures may overstate our errors up to twofold.", "series": ["Crystals in I4/mmm with 2+2 Ga and 1 X in the primitive cell: Hall coefficients"], "doubts": ["Some of these results are doubtful; see the notes after them."], "with_the_phonons'_scattering": "Its phonons weren't calculated, so its stability is unchecked too.", "Hall_coefficient_at_295_K_for_assumed_scattering_1e-10_m3_C": {"r²SCAN": {"equal_mean_free_paths": {"field along a": 0.055, "field along c": -4.2, "mean": -1.36}, "equal_relaxation_times": {"field along a": 3.45, "field along c": -0.394, "mean": 2.17}}, "PBEsol": {"equal_mean_free_paths": {"field along a": -0.907, "field along c": -4.2, "mean": -2.0}, "equal_relaxation_times": {"field along a": 2.98, "field along c": -0.593, "mean": 1.79}}, "LAK": {"equal_mean_free_paths": {"field along a": 0.827, "field along c": -2.66, "mean": -0.336}, "equal_relaxation_times": {"field along a": 3.35, "field along c": 0.163, "mean": 2.29}}, "HSE06": {"equal_mean_free_paths": {"field along a": 0.192, "field along c": -4.11, "mean": -1.24}, "equal_relaxation_times": {"field along a": 2.85, "field along c": -0.307, "mean": 1.8}}, "r²SCAN with spin–orbit coupling": {"equal_mean_free_paths": {"field along a": -0.534, "field along c": -3.94, "mean": -1.67}, "equal_relaxation_times": {"field along a": 2.89, "field along c": -0.165, "mean": 1.87}}}, "its_mean_for_equal_paths": {"sign": "All 5 methods with a value have it negative, though they share that assumption.", "range_across_methods_1e-10_m3_C": 1.66, "as_percent_of_their_mean_size": 130.0, "equal_times_give_the_opposite_sign_in": ["r²SCAN", "PBEsol", "LAK", "HSE06", "r²SCAN with spin–orbit coupling"]}, "by_band_in_r²SCAN_for_equal_paths": {"about": "The bands near the Fermi level, upwards in energy, but for those with next to no part. Two that a screw axis sticks together on a face of the zone count as one.", "bands": [{"percent_of_the_conductivity": 4.8, "part_of_the_mean_Hall_coefficient_1e-10_m3_C": 1.34}, {"percent_of_the_conductivity": 30.3, "part_of_the_mean_Hall_coefficient_1e-10_m3_C": 7.84}, {"percent_of_the_conductivity": 64.9, "part_of_the_mean_Hall_coefficient_1e-10_m3_C": -10.5}]}, "magnetoresistance": {"about": "The rise of the resistivity in a field, in % and to no finer than 0.001, for equal paths. It depends only on the field times the path. A mean is over fields and currents along x, y and z. These values have no lab check.", "transverse_mean": {"r²SCAN": {"100 T nm": 4.9, "1000 T nm": 73.0}, "PBEsol": {"100 T nm": 4.6, "1000 T nm": 75.0}, "LAK": {"100 T nm": 4.9, "1000 T nm": 73.0}, "HSE06": {"100 T nm": 5.3, "1000 T nm": 77.0}, "r²SCAN with spin–orbit coupling": {"100 T nm": 4.6, "1000 T nm": 73.0}}, "longitudinal_mean": {"r²SCAN": {"100 T nm": 2.9, "1000 T nm": 30.0}, "PBEsol": {"100 T nm": 2.6, "1000 T nm": 31.0}, "LAK": {"100 T nm": 3.0, "1000 T nm": 30.0}, "HSE06": {"100 T nm": 3.1, "1000 T nm": 31.0}, "r²SCAN with spin–orbit coupling": {"100 T nm": 2.7, "1000 T nm": 30.0}}, "in_r²SCAN_at_100_T_nm": {"field along x": {"current along x": 3.5, "current along y": 4.9, "current along z": 3.9}, "field along y": {"current along x": 4.9, "current along y": 3.5, "current along z": 3.9}, "field along z": {"current along x": 5.9, "current along y": 5.9, "current along z": 1.6}}}, "Fermi_surface": {"r²SCAN": {"rho_lambda_1e-16_ohm_m2": {"along a": 17.2, "along c": 33.1, "mean": 20.5}, "mean_speed_1e5_m_s": 9.09, "ballistic_conductance_1e15_S_m2": {"(001)": 0.258, "(100)": 0.428, "(110)": 0.378, "(101)": 0.411, "(111)": 0.373}}, "PBEsol": {"rho_lambda_1e-16_ohm_m2": {"along a": 15.8, "along c": 29.4, "mean": 18.7}, "mean_speed_1e5_m_s": 8.6, "ballistic_conductance_1e15_S_m2": {"(001)": 0.286, "(100)": 0.462, "(110)": 0.421, "(101)": 0.445, "(111)": 0.414}}, "LAK": {"rho_lambda_1e-16_ohm_m2": {"along a": 17.8, "along c": 33.5, "mean": 21.1}, "mean_speed_1e5_m_s": 9.19, "ballistic_conductance_1e15_S_m2": {"(001)": 0.255, "(100)": 0.415, "(110)": 0.364, "(101)": 0.399, "(111)": 0.36}}, "HSE06": {"rho_lambda_1e-16_ohm_m2": {"along a": 17.7, "along c": 33.8, "mean": 21.0}, "mean_speed_1e5_m_s": 9.81, "ballistic_conductance_1e15_S_m2": {"(001)": 0.253, "(100)": 0.416, "(110)": 0.369, "(101)": 0.4, "(111)": 0.364}}, "r²SCAN with spin–orbit coupling": {"rho_lambda_1e-16_ohm_m2": {"along a": 17.7, "along c": 33.6, "mean": 21.0}, "mean_speed_1e5_m_s": 8.98, "ballistic_conductance_1e15_S_m2": {"(001)": 0.253, "(100)": 0.416, "(110)": 0.367, "(101)": 0.401, "(111)": 0.363}}}, "at_0_K": {"Hall_coefficient_1e-10_m3_C": {"r²SCAN": {"equal_mean_free_paths": {"field along a": -1.14, "field along c": -6.93, "mean": -3.07}, "equal_relaxation_times": {"field along a": 2.89, "field along c": -1.28, "mean": 1.5}}}, "largest_change_of_a_component_with_finer_meshes_and_sheets_in_r²SCAN": {"equal_mean_free_paths": {"1e-10_m3_C": 0.009, "percent_of_the_largest_component": 0.1}, "equal_relaxation_times": {"1e-10_m3_C": 0.011, "percent_of_the_largest_component": 0.4}}}, "copper_calculated_likewise": {"Hall_coefficient_at_295_K_1e-10_m3_C": {"with_the_phonons'_scattering": {"r²SCAN": -0.399, "PBEsol": -0.389, "RPBE": -0.477}, "equal_mean_free_paths": {"r²SCAN": -0.357, "PBEsol": -0.358, "LAK": -0.35, "HSE06": -0.375}, "equal_relaxation_times": {"r²SCAN": -0.452, "PBEsol": -0.453, "LAK": -0.444, "HSE06": -0.472}}, "transverse_magnetoresistance_at_100_T_nm_percent": {"r²SCAN": 0.027, "PBEsol": 0.027, "LAK": 0.027, "HSE06": 0.028}}, "structure_in_r²SCAN": {"conventional_cell": {"lengths_A": [4.5662, 4.5662, 10.7268], "angles_deg": [90.0, 90.0, 90.0]}, "primitive_vectors_A": [[-2.2831, 2.2831, 5.3634], [2.2831, -2.2831, 5.3634], [2.2831, 2.2831, -5.3634]], "fractional_sites": [["Ba", 0.0, 0.0, 0.0], ["Ga", 0.75, 0.25, 0.5], ["Ga", 0.25, 0.75, 0.5], ["Ga", 0.3785, 0.3785, 0.0], ["Ga", 0.6215, 0.6215, 0.0]]}, "notes_on_the_results": {"doubts": ["The mean Hall coefficient's sign depends on the scattering: r²SCAN's for equal paths is the opposite of that for equal times, and so may be wrong.", "In r²SCAN its bands' parts of the mean Hall coefficient for equal paths nearly cancel, so unequal scattering could change even its sign."]}, "run_times": ["r²SCAN relaxation of the crystal, with a search for lower electronic states, in our DFT code (5 atoms): 393 s on 32 vCPUs (AMD EPYC 9755).", "r²SCAN Fermi sheets at 295 K, with their orbits in a magnetic field, in our DFT code, in which at least one calculation stopped for want of memory: 24 s on 16 vCPUs (AMD EPYC).", "r²SCAN Fermi sheets at 295 K, with their orbits in a magnetic field, in our DFT code (5 atoms): 105 s on 16 vCPUs (AMD EPYC).", "r²SCAN Fermi sheets at 0 K, with their orbits in a magnetic field, in our DFT code, 2 runs (5 atoms): 68 to 141 s each on 16 vCPUs (AMD EPYC 9755, Intel Xeon).", "PBEsol Fermi sheets at 295 K, with their orbits in a magnetic field, in our DFT code, in which at least one calculation stopped for want of memory: 61 s on 16 vCPUs (Intel Xeon).", "PBEsol Fermi sheets at 295 K, with their orbits in a magnetic field, in our DFT code (5 atoms): 109 s on 16 vCPUs (AMD EPYC 9755).", "LAK Fermi sheets at 295 K, with their orbits in a magnetic field, in our DFT code, in which at least one calculation stopped for want of memory: 24 s on 16 vCPUs (AMD EPYC).", "LAK Fermi sheets at 295 K, with their orbits in a magnetic field, in our DFT code (5 atoms): 81 s on 16 vCPUs (Intel Xeon).", "HSE06 Fermi sheets at 295 K, with their orbits in a magnetic field, in our DFT code, in which at least one calculation stopped for want of memory: 63 s on 16 vCPUs (Intel Xeon).", "HSE06 Fermi sheets at 295 K, with their orbits in a magnetic field, in our DFT code (5 atoms): 107 s on 16 vCPUs (AMD EPYC).", "r²SCAN with spin–orbit coupling Fermi sheets at 295 K, with their orbits in a magnetic field, in our DFT code, in which at least one calculation stopped for want of memory: 148 s on 16 vCPUs (Intel Xeon).", "r²SCAN with spin–orbit coupling Fermi sheets at 295 K, with their orbits in a magnetic field, in our DFT code (5 atoms): 77 s on 16 vCPUs (AMD EPYC).", "r²SCAN Fermi sheets at 295 K, for the sum over their triangles, in our DFT code (5 atoms): 574 s on 16 vCPUs (AMD EPYC).", "PBEsol Fermi sheets at 295 K, for the sum over their triangles, in our DFT code (5 atoms): 453 s on 16 vCPUs (Intel Xeon).", "LAK Fermi sheets at 295 K, for the sum over their triangles, in our DFT code (5 atoms): 362 s on 16 vCPUs (AMD EPYC).", "HSE06 Fermi sheets at 295 K, for the sum over their triangles, in our DFT code (5 atoms): 607 s on 16 vCPUs (AMD EPYC).", "r²SCAN with spin–orbit coupling Fermi sheets at 295 K, for the sum over their triangles, in our DFT code (5 atoms): 1,525 s on 16 vCPUs (AMD EPYC)."]}